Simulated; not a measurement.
{"formula": "Sr4Mg3F14", "space_group": "P-62m", "property": "second-order optical susceptibility", "method": {"name": "r²SCAN perturbation theory to third order, for the electrons at low frequency with the ions held", "program": "The DFT code, with our own scripts for the figures over directions", "known_error": "In our tests on 17 crystals with gaps over 1.5 eV in r²SCAN, a main entry was typically 15% from the one measured with infrared light and at worst 3 times it, in NaNO₂, and small entries were far rougher."}, "notes": ["The response has local fields but no excitons, and keeps r²SCAN's own gap, which is about 7.9 eV on its k-mesh, though a mesh can miss the band edges.", "d is half of χ⁽²⁾, in Voigt's notation with x along a and z along c. Symmetry, and Kleinman's at low frequency, gives the entries that aren't listed, and all change sign in the inverted crystal.", "A powder's d is Kurtz and Perry's root mean square over orientations, which ignores phase matching. The largest d is a size, without its sign.", "Miller's ratio is the powder's d over the cube of the mean linear susceptibility.", "The remaining notes are on the crystal's structure and ground state.", "The gap of a halide in r²SCAN is typically 25 to 35% too narrow, by our tests."], "structure": {"cell": {"a": 6.674, "c": 7.169}, "sites": [["Sr", "2c", "1/3", "2/3", 0], ["Sr", "2e", 0, 0, 0.2377], ["Mg", "3g", 0.4619, 0, 0.5], ["F", "2d", "1/3", "2/3", 0.5], ["F", "3f", 0.7345, 0, 0], ["F", "3g", 0.7571, 0, 0.5], ["F", "6i", 0.3928, 0, 0.2369]], "relaxed_in": "r²SCAN", "starting_structure": "a guess, made by putting other elements into another crystal's structure, and relaxing or resizing it with learned potentials"}, "values": {"powder_d_pm_per_V": 0.02, "largest_d_with_pump_and_harmonic_polarised_alike_pm_per_V": 0.03, "light_polarised_for_that_d": "along a", "d_pm_per_V": {"d11": -0.03}, "refractive_indices_for_light_polarised": {"across c": 1.475, "along c": 1.466}, "miller_ratio_pm_per_V": 0.015}, "ground_state": {"method": "r²SCAN", "program": "dft", "energy_above_hull_meV_per_atom": 25, "magnetic_order": "none"}, "run_times": {"this_property": ["r²SCAN DFPT Raman tensors and χ⁽²⁾ with their ground state (21 atoms, 3×3×3 k-mesh, further k-points of its own for the field's response): 49 s on 16 vCPUs (Intel Xeon)."]}}